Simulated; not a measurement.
{"formula": "Fr3TcO4", "space_group": "Pmn2_1", "property": "refractive index and optical absorption", "method": {"name": "r²SCAN+rVV10 by independent particles, moved to HSE06's gap, without excitons, local fields, phonons or spin–orbit coupling", "program": "dft", "known_error": "We have no test on magnets, and in our tests on 54 other crystals with direct gaps over 1.2 eV, it missed the refractive index measured below the gap by 3% on average."}, "notes": ["Spin–orbit coupling, which is left out, may change the gap and this spectrum.", "The onsets share the error of HSE06's gap. In our one test on a magnet of a 4d or 5d metal HSE06's gap was about 2 eV wider than the measured one, and in 44 magnetic insulators of 3d metals it missed by 0.7 eV on average.", "The remaining notes are on the crystal's structure and ground state.", "Nearly all the compounds of Fr from which the hull is built are copies of like elements' compounds, so a missing competing phase is likelier than usual.", "Without a U, the gap in r²SCAN+rVV10 of a compound with moments on an open d shell can be several times too narrow.", "r²SCAN+rVV10 can choose the wrong magnetic order, or give one to a crystal that really has none."], "caution": "Some of these results are doubtful; see the notes after them.", "values": {"refractive_index_at_long_wavelengths": 1.86, "electronic_permittivity": 3.47, "refractive_index_at_589_nm": 1.96, "refractive_index_at_589_nm_by_polarisation": {"along a": 1.94, "along b": 1.98, "along c": 1.96}, "birefringence_at_long_wavelengths": 0.016, "birefringence_at_589_nm": 0.033, "abbe_number": null, "onset_of_direct_absorption_at_1_per_μm_eV": 1.9, "onset_above_band_gap_eV": 0.37, "onset_of_direct_absorption_at_10_per_μm_eV": 3.2, "direct_absorption_at_589_nm_per_μm": 1.6, "efficiency_of_an_ideal_solar_cell_0.5_μm_thick_by_direct_absorption_percent": 20.6}, "structure": {"cell": {"a": 8.681, "b": 7.384, "c": 6.851}, "sites": [["Fr", "2a", 0, 0.0938, 0], ["Fr", "4b", 0.2348, 0.3603, 0.4924], ["Tc", "2a", 0, 0.8351, 0.481], ["O", "2a", 0, 0.0816, 0.455], ["O", "2a", 0, 0.735, 0.2347], ["O", "4b", 0.174, 0.7606, 0.6071]], "relaxed_in": "r²SCAN+rVV10", "starting_structure": "a guess, made by putting other elements into another crystal's structure, with its cell estimated from like compounds, by learned potentials and a fit to DFT's volumes"}, "ground_state": {"method": "r²SCAN+rVV10", "program": "dft", "energy_above_hull_meV_per_atom": 0, "magnetic_order": "antiferromagnetic"}, "notes_on_the_results": {"notes": ["Every transition is moved up by 1.17 eV, which makes the least direct gap 1.53 eV, as in HSE06. That is also its band gap, to within 0.02 eV.", "The transition across r²SCAN+rVV10's least direct gap is forbidden or nearly so: its Kane energy 2|p|²/m is under 0.01 eV. No transition at that point up to 3.0 eV higher has a mean Kane energy of 1 eV.", "Direct absorption that is under 1 per μm, but can still matter in a thick piece, begins at the least direct gap of 1.53 eV.", "The polarisations' onsets lie close together: their spread, from where one reaches 1 per μm to where all do, is 0.06 eV.", "Up to 9 eV, the mean ε₂, smoothed by 0.1 eV, has peaks of 1.1 at 3.2 eV, 2.5 at 6.0 eV, 3.0 at 6.7 eV and 4.0 at 8.1 eV.", "Light of 589 nm lies above the direct gap, so the index there is the real part of a complex one, which we haven't tested and which can change fast with the wavelength. The mean index rises by 0.0034 from 656 to 486 nm, for an Abbe number of 278.8, which doesn't count, since the crystal absorbs at or near those wavelengths.", "Sunlight (AM1.5G) offers 28.2 mA/cm² above the band gap of 1.52 eV, of which a film 500 nm thick on a mirror, with no reflection at its front, absorbs 18.4. With only the radiative loss of a perfect absorber with that gap, a film's efficiency would be 20.6%. That is as uncertain as the absorption near the edge.", "The shift exceeds the gap that it corrects, so the strength of the absorption near the edge is uncertain. Where that absorption is strong, the index is uncertain too, even at long wavelengths. In a magnet one shift for all transitions is crude, and those within an ion's own shell, which colour many such crystals, are missing.", "HSE06 can hold up moments and open a false gap in a compound of a 4d or 5d metal that is really a metal, as many ruthenates and molybdates are.", "The remaining notes are on the crystal's structure and ground state.", "The crystal's relaxation moved far from the starting structure.", "Started from a learned potential's guess instead, DFT relaxes the crystal into another form, with space group Imm2 and 25.71 Å³ per atom, which is 31 meV per atom lower, and which the energy above the hull doesn't count.", "The ground state's band edges weren't searched for again with spin–orbit coupling, so its gap with that may be too wide."]}, "run_times": {"this_property": ["HSE06 single point with band energies (32 atoms, 4 k-points, bands at 1 k-point, spin-polarised): 43 s on 32 vCPUs (Intel Xeon).", "r²SCAN+rVV10 single point with independent-particle optics, 2 runs (32 atoms, 48 k-points, spin-polarised): 4.6 min (1 k-point for the optics, 61 empty bands) and 91 min (176 empty bands, k·p interpolation between the k-points) on 16 vCPUs (Intel Xeon).", "Together these used 26 vCPU-hours."]}}